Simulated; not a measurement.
{"formula": "RaB2C2", "space_group": "I4/mcm", "property": "refractive index and optical absorption", "method": {"name": "r²SCAN by independent particles, moved to HSE06's gap, without excitons, local fields, phonons or spin–orbit coupling", "program": "dft", "known_error": "In our tests on 54 crystals with direct gaps over 1.2 eV, it missed the refractive index measured below the gap by 3% on average, while Abbe numbers were about a quarter too high, and absorption near the edge was often only half the measured."}, "notes": ["Coordinates of k are in the reciprocal axes of the conventional cell.", "The remaining notes are on the crystal's structure and ground state.", "Nearly all the compounds of Ra from which the hull is built are copies of like elements' compounds, so a missing competing phase is likelier than usual."], "caution": "Some of these results are doubtful; see the notes after them.", "values": {"refractive_index_at_long_wavelengths": 3.38, "electronic_permittivity": 11.5, "refractive_index_at_589_nm": 1.9, "refractive_index_at_589_nm_by_polarisation": {"across c": 1.8, "along c": 2.62}, "birefringence_at_long_wavelengths": 1.021, "birefringence_at_589_nm": 0.824, "abbe_number": null, "onset_of_direct_absorption_at_1_per_μm_eV": 1.11, "onset_above_band_gap_eV": 0.72, "onset_of_direct_absorption_at_10_per_μm_eV": 1.41, "direct_absorption_at_589_nm_per_μm": 35, "efficiency_of_an_ideal_solar_cell_0.5_μm_thick_by_direct_absorption_percent": 5.7}, "structure": {"cell": {"a": 5.443, "c": 9.463}, "sites": [["Ra", "4a", 0, 0, 0.25], ["B", "8h", 0.1405, 0.6405, 0], ["C", "8h", 0.343, 0.843, 0]], "relaxed_in": "r²SCAN", "starting_structure": "a calculated one, made by putting other elements into a structure from the Materials Project or the Crystallography Open Database, with its cell estimated from like compounds, by learned potentials and a fit to DFT's volumes"}, "ground_state": {"method": "r²SCAN", "program": "dft", "energy_above_hull_meV_per_atom": 48, "magnetic_order": "none"}, "notes_on_the_results": {"notes": ["Every transition is moved up by 0.53 eV, which makes the least direct gap 0.90 eV, as in HSE06. The band gap in HSE06 is 0.39 eV, and without phonons nothing is absorbed between the two.", "The transition across r²SCAN's least direct gap, at the zone-boundary point k = (0, 0, 1), is forbidden or nearly so: its Kane energy 2|p|²/m is under 0.01 eV. The first transition at that point whose mean Kane energy is 1 eV or more lies 2.38 eV higher.", "Some polarisation reaches 1 per μm at 1.11 eV, and at 1.43 eV all of them do, a spread of 0.33 eV. By axis, it is first reached at 1.11 eV across c and 1.43 eV along c.", "Up to 8 eV, the mean ε₂, smoothed by 0.1 eV, has peaks of 24 at 1.6 eV and 4.7 at 4.5 eV.", "Light of 589 nm lies above the direct gap, so the index there is the real part of a complex one, which we haven't tested and which can change fast with the wavelength. The mean index rises by 0.0037 from 656 to 486 nm, for an Abbe number of 242.3, which doesn't count, since the crystal absorbs at or near those wavelengths.", "Sunlight (AM1.5G) offers 67.0 mA/cm² above the band gap of 0.39 eV, of which a film 500 nm thick on a mirror, with no reflection at its front, absorbs 44.4 by direct transitions. With only the radiative loss of a perfect absorber with that gap, a film's efficiency would be 5.7%. With so indirect a gap a real film also absorbs with a phonon's help, as silicon does, and could be far more efficient. That is as uncertain as the absorption near the edge.", "The shift exceeds the gap that it corrects, so the strength of the absorption near the edge is uncertain.", "Spin–orbit coupling, which is left out, narrows the least direct gap by 0.25 eV, and may move the onsets by as much. A solar cell's efficiency could be far from this one.", "The onsets share the error of HSE06's gap. In our tests on 27 semiconductors to which it gave under 1 eV, HSE06 missed the measured gap by 0.2 eV on average.", "The remaining notes are on the crystal's structure and ground state.", "In r²SCAN, a gap as narrow as this crystal's is often half the real one, or less."]}, "run_times": {"this_property": ["HSE06 single point with band energies, 2 runs (10 atoms, 5×5×5 k-mesh): 21 s (bands at 3 k-points) and 33 s (bands at 6 k-points) on 16 vCPUs (Intel Xeon).", "r²SCAN single point with independent-particle optics, 2 runs (10 atoms, 245 k-points): 14 s (1 k-point for the optics, 23 empty bands) and 3.7 min (41 empty bands, k·p interpolation between the k-points) on 4 vCPUs (Intel Xeon).", "Together these used 30 vCPU-minutes."]}}